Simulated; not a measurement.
{"formula": "Cu4Au3Al4", "space_group": "I4/mmm", "property": "electric field gradients and quadrupole couplings", "method": {"name": "r²SCAN", "program": "dft", "known_error": "These runs use's own PAW data, which differ from the ground state's."}, "notes": ["The gradients are for atoms at rest. Vzz is the tensor's principal value of largest size. A coupling is the size of eQVzz/h, for the isotope's tabulated quadrupole moment Q (Stone, IAEA, INDC(NDS)-0833, 2021). A site's number counts its element's sites in the structure's order.", "Spin–orbit coupling is left out, which can move the gradients at and beside Au. In our tests it moved some heavy elements' by next to nothing, and Bi's in Bi₂Se₃ by over half."], "values": {"sites": {"Cu1": {"Vzz_1e21_V_per_m2": -2.03, "asymmetry": 0.0, "isotope": "63Cu", "quadrupole_coupling_size_MHz": 10.8, "highest_NQR_line_MHz": 5.4}, "Cu2": {"Vzz_1e21_V_per_m2": -2.53, "asymmetry": 0.0, "isotope": "63Cu", "quadrupole_coupling_size_MHz": 13.5, "highest_NQR_line_MHz": 6.73}, "Au1": {"Vzz_1e21_V_per_m2": -27.0, "asymmetry": 0.0, "Vzz_axis": "along c (towards a neighbouring Cu)", "isotope": "197Au", "quadrupole_coupling_size_MHz": 357, "highest_NQR_line_MHz": 178}, "Au2": {"Vzz_1e21_V_per_m2": -20.9, "asymmetry": 0.0, "Vzz_axis": "along c (along its bonds to Al and Cu)", "isotope": "197Au", "quadrupole_coupling_size_MHz": 277, "highest_NQR_line_MHz": 138}, "Al1": {"Vzz_1e21_V_per_m2": -1.16, "asymmetry": 0.0, "isotope": "27Al", "quadrupole_coupling_size_MHz": 4.12, "highest_NQR_line_MHz": 1.24}, "Al2": {"Vzz_1e21_V_per_m2": -0.85, "asymmetry": 0.0, "isotope": "27Al", "quadrupole_coupling_size_MHz": 3.01, "highest_NQR_line_MHz": 0.904}}}, "structure": {"cell": {"a": 3.211, "c": 30.159}, "sites": [["Cu", "4e", 0, 0, 0.0904], ["Cu", "4e", 0, 0, 0.27], ["Au", "2a", 0, 0, 0], ["Au", "4e", 0, 0, 0.3601], ["Al", "4e", 0, 0, 0.1866], ["Al", "4e", 0, 0, 0.449]], "relaxed_in": "r²SCAN", "starting_structure": "a calculated one from the Alexandria database"}, "ground_state": {"method": "r²SCAN", "program": "dft", "energy_above_hull_meV_per_atom": 44, "magnetic_order": "none"}, "notes_on_the_results": {"notes": ["By Löwdin's projections in the DFT code, Au1's d orbitals hold 9.57 electrons, and dxy + dx²−y² − (dxz + dyz)/2 − dz² is +0.01, with z along the axis of Vzz; Au2's d orbitals hold 9.62 electrons, and dxy + dx²−y² − (dxz + dyz)/2 − dz² is +0.03, with z along the axis of Vzz. These counts move charge from anions to cations, so they compare only between sites with like neighbours, and to about 0.03 electron. A positive imbalance makes Vzz more positive, but uneven p orbitals, which aren't counted, often outweigh it.", "The gradient at Au1 and Au2 is less sure than the known error says. Those of linear gold(I) were 11 to 38% too small, and those of square-planar gold(III) up to 1.9 mm/s off, most of all where the measured one is near zero.", "At Cu1, Cu2, Al1 and Al2, a coarser mesh of k-points may change the gradient by up to a quarter, or by 0.04 × 10²¹ V/m² where it is small."]}, "run_times": {"this_property": ["r²SCAN single point with electric field gradients (11 atoms, 1,323 k-points): 77 s on 4 vCPUs (Intel Xeon).", "r²SCAN single point with electric field gradients on a coarser k-mesh as a check (11 atoms, 675 k-points): 24 s on 4 vCPUs (Intel Xeon).", "r²SCAN single point (11 atoms, 675 k-points): 25 s on 4 vCPUs (AMD EPYC).", "Together these used 8.4 vCPU-minutes."]}}